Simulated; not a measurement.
{"formula": "Hf3VP4", "space_group": "P3m1", "property": "relaxed structure and formation energy", "method": {"name": "r²SCAN", "program": "dft", "known_error": "On magnetic metals in our tests, it missed measured formation enthalpies by 0.08 eV per atom and volumes by 2% on average. Its competing phases and elements may have used any of our builds. Put on one zero, their energies agreed within 0.13 meV per atom in nine of ten, but about one magnetic run in fifty ended in another state."}, "notes": ["A learned potential took the relaxation's first steps, and DFT finished it. No distortion of lower symmetry was looked for, except any that an order of spins or orbitals brings, so the crystal may be unstable against one.", "The values with spin–orbit coupling rest on a further run, with no atom moved and the spins started along c. All the others leave it out.", "The hull is built from a list of measured and predicted phases of these elements, in the same method. Most of those were relaxed by a learned potential and then loosely by DFT, which in a few left the potential's cell as it was.", "In our tests the cohesive energies of 22 transition metals missed by 0.4 eV per atom on average, and a compound carries its elements' errors in proportion.", "The states at the Fermi level are averaged over about 0.1 eV.", "A label such as Hf1 counts that element's sites, in the structure's order.", "Our list of phases has no other structure of this formula, so none was compared.", "r²SCAN can give a metal moments that are too large, or that the real one lacks, and can choose the wrong order."], "caution": "Some of these results are doubtful; see the notes after them.", "values": {"formation_energy_eV_per_atom": -1.272, "energy_above_hull_meV_per_atom": 35, "cohesive_energy_eV_per_atom": 5.93, "band_gap_eV": 0.0, "states_at_fermi_level_per_eV_per_atom": 0.26, "unenhanced_sommerfeld_coefficient_mJ_per_K2_per_mol_of_atoms": 0.62, "density_g_per_cm3": 8.56, "volume_Å3_per_atom": 17.22, "magnetic_order": "antiferromagnetic", "kind_of_order_is_decided_in_this_method": true, "net_moment_μB_per_formula_unit": 0.0, "formation_energy_with_spin_orbit_eV_per_atom": -1.27, "band_gap_with_spin_orbit_eV": 0.0, "states_at_fermi_level_with_spin_orbit_per_eV_per_atom": 0.26, "dimensions_of_bonding": 3, "is_polar": true, "nearest_neighbours_Å": {"V–P": 2.41, "Hf–P": 2.56}, "neighbours": {"Hf1": "6 P (3 at 2.56 and 3 at 2.68 Å), 7 Hf (1 at 3.30 and 6 at 3.65 Å) and 3 V at 3.37 Å [HfP₆ octahedron]", "Hf2": "6 P (3 at 2.56 and 3 at 2.68 Å) and 10 Hf (1 at 3.30, 3 at 3.61 and 6 at 3.65 Å) [HfP₆ octahedron]", "Hf3": "6 P (3 at 2.57 and 3 at 2.66 Å), 1 V at 3.09 Å and 9 Hf (3 at 3.61 and 6 at 3.65 Å) [HfP₆ octahedron]", "V": "6 P (3 at 2.41 and 3 at 2.57 Å) and 4 Hf (1 at 3.09 and 3 at 3.37 Å) [VP₆ octahedron, angles 86 to 98°]", "P1": "3 V at 2.57 Å and 3 Hf at 2.66 Å", "P2": "6 Hf at 2.68 Å", "P3": "6 Hf (3 at 2.56 and 3 at 2.57 Å)", "P4": "3 V at 2.41 Å and 3 Hf at 2.56 Å"}, "shortest_distances_of_other_pairs_Å": {"V–V": 3.65}, "lowest_mixture_of_other_formulas": [{"formula": "HfP", "space_group": "P6_3/mmc", "share_of_atoms": 0.75, "formation_energy_eV_per_atom": -1.437, "structure_is_from": "the Materials Project"}, {"formula": "VP", "space_group": "P6_3/mmc", "share_of_atoms": 0.25, "formation_energy_eV_per_atom": -0.918, "structure_is_from": "the Materials Project"}], "energy_above_that_mixture_meV_per_atom": 35}, "structure": {"cell": {"a": 3.647, "c": 11.959}, "sites": [["Hf", "1a", 0, 0, 0], ["Hf", "1a", 0, 0, 0.2762], ["Hf", "1b", "1/3", "2/3", 0.5212], ["V", "1b", "1/3", "2/3", 0.7799], ["P", "1a", 0, 0, 0.6566], ["P", "1b", "1/3", "2/3", 0.1382], ["P", "1c", "2/3", "1/3", 0.3979], ["P", "1c", "2/3", "1/3", 0.8782]], "relaxed_in": "r²SCAN", "before_relaxation": {"source": "a calculated one from the Open Quantum Materials Database", "space_group": "P3m1", "cell": {"a": 3.621, "c": 11.973}, "sites": [["Hf", "1a", 0, 0, 0], ["Hf", "1a", 0, 0, 0.2788], ["Hf", "1b", "1/3", "2/3", 0.5246], ["V", "1b", "1/3", "2/3", 0.7854], ["P", "1a", 0, 0, 0.6617], ["P", "1b", "1/3", "2/3", 0.1399], ["P", "1c", "2/3", "1/3", 0.4012], ["P", "1c", "2/3", "1/3", 0.8772]]}}, "notes_on_the_results": {"notes": ["Through its 6 P, Hf1 shares a face with 1 Hf, edges with 6 Hf and 3 V, and corners with 6 Hf (Hf–P–Hf 134°) and 3 V. Through its 6 P, Hf2 shares a face with 1 Hf, edges with 9 Hf, and corners with 9 Hf (Hf–P–Hf 134 to 180°). Through its 6 P, Hf3 shares a face with 1 V, edges with 9 Hf, and corners with 3 Hf (Hf–P–Hf 180°) and 6 V. Through its 6 P, V shares a face with 1 Hf, edges with 3 Hf and 6 V, and corners with 9 Hf.", "The formation energy is relative to hcp Hf, bcc V and black P (measured enthalpies usually start from red P or else from white P, which lies higher).", "In its magnetic order, a distortion strains the crystal by up to 0.7% and shifts atoms by up to 0.03 Å, which is averaged out in the structure that is given.", "It has no gap, as the valence and conduction bands overlap, by at least 0.51 eV.", "With spin–orbit coupling it has no gap, as the valence and conduction bands overlap by at least 0.48 eV. Without it there is none, as they overlap by at least 0.51 eV. The two overlaps come from different k-points, so a change in them needn't all be the coupling's."]}, "run_times": {"relaxation_and_ground_state": ["The learned potential PET-OMat, first guess at the structure, which DFT may not use (8 atoms): 7 s on 4 vCPUs (Intel Xeon).", "r²SCAN single point, 4 runs (8 atoms): from 12 s (450 k-points, light settings) to 33 s (576 k-points, spin-polarised, light settings) on 4 vCPUs (Intel Xeon), summing to 90 s.", "r²SCAN single point, 9 runs (spin-polarised): from 11 s (8 atoms, 960 k-points) to 86 s (32 atoms, 144 k-points, light settings) on 16 vCPUs, summing to 6.7 min.", "r²SCAN relaxation, 2 runs (spin-polarised): 26 s (8 atoms, 432 k-points, 6 steps) and 32 s (16 atoms, 160 k-points, 5 steps) on 16 vCPUs.", "r²SCAN single point with band energies, 3 runs (16 atoms, 405 k-points, spin-polarised): from 38 s (bands at 45 k-points) to 1.9 min (bands at 230 k-points) on 16 vCPUs, summing to 3.4 min.", "r²SCAN single point with density of states (16 atoms, 64 k-points, 512-point k-mesh for the density of states, spin-polarised): 27 s on 16 vCPUs (AMD EPYC).", "r²SCAN+SOC single point with density of states (16 atoms, 64 k-points, 512-point k-mesh for the density of states): 1.9 min on 16 vCPUs (Intel Xeon).", "r²SCAN+SOC single point with band energies (16 atoms, 64 k-points, bands at 12 k-points): 39 s on 16 vCPUs (Intel Xeon).", "Together these used 3.9 vCPU-hours."]}}